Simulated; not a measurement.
{"material": "amorphous SiO₂/largely crystalline HfO₂ with an oxide layer of 50% Ac and 50% Sn", "family": "dipole layers between amorphous silica and largely crystalline hafnia", "design": {"dopant": "Ac", "codopant": "Sn", "share": 50}, "added_cations_1e14_per_cm2": {"Ac": 3.63, "Sn": 3.63}, "method": "Learned potentials made this structure. NEP89 quenched the two films, and PET-MAD relaxed them, and then, with every mass set to 25 u, melted the middle of the stack at 5000 K, held it at 3200 K for 4.5 ps, cooled it to 1400 K in 9 ps and then to 100 K, and relaxed it. r²SCAN at 500 eV (PAW, Γ point, dipole correction) then relaxed it for up to 12 steps, towards 0.12 eV/Å. Atoms tagged 0 stayed where the potentials put them, and those tagged 2 moved as one body. The undoped stacks' and crystalline oxides' values were calculated beforehand in the DFT code, with the same PAW files. A threshold shift is the vacuum step of a blank, which is the same stack with a layer of HfO₂, less this stack's.", "check_against_measurements": "This method missed its check: for six elements, differences between mean shifts were 0.32 V off, where 0.25 was allowed and predicting no change gives 0.44. That supports a large change's direction, and not its size. The other quantities are unchecked. No measured shift was compared for Ac. No measured shift was compared for Sn.", "limits": "There is no silicon channel, gate metal or fixed charge, and the layer was put at the interface by hand. The potentials have no explicit long-range electrostatics. PET-MAD's energies favour large dipoles more than r²SCAN's do, so it probably exaggerates differences between layers. The slab's free faces can set its gap. The melt's height is fixed by an assumed volume for each oxide, which the added thickness mostly repeats.", "note": "This is one small glass. Its step scatters from glass to glass by 0.6 to 1.2 V, depending on the layer, so only the mean of many is a prediction. A state's shares are as the DFT code divides it among the atoms, and another division would give other shares.", "zero_of_the_shifts": "The blank only adds HfO₂ to HfO₂, which should shift nothing, yet its vacuum step lies 0.26 ± 0.05 V from that of the stack with no layer, for an unknown cause. So the zero of these shifts is unsure by about that much, and those from the blank were mostly more negative than the measured ones.", "threshold_shift_of_all_cells_V": {"mean": -0.503, "standard_error": 0.077, "cells": 111, "mean_from_the_stack_with_no_layer": -0.244}, "r2SCAN": {"vacuum_step_hafnia_less_silica_eV": -1.74, "slab_gap_eV": 3.099, "highest_filled_state_shares": {"O": 0.96, "Si": 0.03, "Hf": 0.01, "Ac": 0.01, "Sn": 0.0}, "lowest_empty_state_shares": {"O": 0.58, "Si": 0.04, "Hf": 0.01, "Ac": 0.03, "Sn": 0.34}, "threshold_shift_V": 0.123, "largest_force_left_eV_per_angstrom": 0.043, "dopants": {"Ac": {"effective_coordination_number": 6.18, "oxygen_bond_angstrom": 2.57, "share_of_its_oxygens_on_Si": 0.33, "share_of_its_oxygens_on_Hf": 0.57}, "Sn": {"effective_coordination_number": 4.81, "oxygen_bond_angstrom": 2.019, "share_of_its_oxygens_on_Si": 0.41, "share_of_its_oxygens_on_Hf": 0.41}}, "Si_O_Si_bridges": 41, "oxygens_on_one_Si": 14, "O_O_bonds": 0}, "structure_from_the_learned_potentials": {"cell_angstrom": [10.5, 10.5, 30.0], "elements": "O O O O Si O Si O O O O O Si O O Si Si Si O Si Si O O O Si O Si O O Si O O O Si O O O O O Si Si O O Si O O O O O Si Si O O O O O O Si Si O Si O O O Si Si O O Si O O Si O O Hf Hf O O O O O O O O O Hf Hf O Hf O Hf Hf Hf Hf O O Hf O Hf O O O O O O O O Hf Hf O Hf Hf Hf O O O Hf O O O O O O Hf O Hf O O O O O O Hf Hf O O O Hf O O O O Hf Hf O O O O Ac O O Sn O Sn O Ac Sn O O Ac Sn O O O O Ac", "tags": "1011000011011110101110010000111011011111000100010111010000001110010100101121121211222112121112222122121112122222112222212112111112122121111222121111111111111111111111", "positions_angstrom": [[4.541, 8.422, 10.189], [8.443, 6.073, 7.963], [6.542, 5.49, 12.442], [5.104, 10.438, 11.819], [9.724, 2.888, 8.445], [2.887, 0.908, 8.149], [4.263, 3.494, 7.117], [10.034, 6.24, 5.953], [0.908, 8.872, 10.271], [4.878, 3.8, 11.314], [4.219, 4.968, 6.45], [9.168, 6.326, 10.629], [3.706, 1.74, 9.288], [5.512, 6.011, 10.026], [9.373, 2.654, 12.327], [7.697, 0.242, 5.974], [3.41, 3.165, 11.767], [8.454, 5.959, 6.33], [7.113, 1.673, 11.213], [2.368, 5.743, 11.901], [6.111, 4.854, 10.974], [3.634, 6.554, 8.312], [2.22, 6.694, 6.148], [3.496, 2.605, 13.3], [1.938, 1.7, 7.063], [7.77, 4.581, 5.74], [6.352, 8.117, 6.234], [4.83, 7.526, 6.09], [7.469, 4.458, 10.12], [6.082, 0.56, 10.661], [9.14, 0.097, 11.713], [3.028, 2.708, 6.361], [8.928, 8.811, 9.093], [8.754, 5.378, 9.423], [8.655, 2.882, 7.257], [9.292, 1.928, 9.709], [5.324, 8.041, 12.796], [1.704, 9.171, 17.098], [3.057, 1.923, 10.77], [8.769, 1.573, 11.212], [7.491, 9.409, 8.617], [9.236, 10.458, 5.531], [0.541, 7.594, 8.048], [1.378, 8.474, 11.768], [6.641, 9.567, 5.502], [3.904, 3.24, 8.709], [10.012, 4.357, 9.079], [6.862, 9.816, 10.026], [6.643, 8.289, 7.817], [4.224, 6.901, 9.734], [9.528, 2.27, 13.963], [4.251, 10.47, 18.947], [7.672, 0.173, 7.608], [3.41, 5.561, 13.098], [0.144, 10.117, 7.816], [0.609, 8.67, 5.647], [5.844, 3.1, 6.946], [0.024, 8.908, 8.896], [0.727, 7.261, 6.448], [7.322, 1.73, 5.422], [2.624, 6.363, 15.911], [2.09, 4.176, 11.582], [2.983, 6.481, 10.649], [1.306, 0.767, 5.891], [0.179, 10.134, 6.185], [4.5, 8.935, 11.741], [0.671, 2.4, 7.864], [9.129, 3.679, 14.706], [3.73, 6.478, 6.714], [7.495, 7.1, 5.688], [5.165, 1.108, 9.46], [7.357, 3.101, 6.329], [1.043, 6.718, 15.587], [4.964, 8.996, 21.016], [7.424, 7.198, 24.15], [1.444, 3.562, 20.384], [10.348, 5.539, 20.893], [8.571, 1.949, 24.578], [2.672, 4.732, 15.68], [8.898, 3.7, 22.765], [7.871, 3.961, 19.354], [4.828, 2.037, 20.945], [3.321, 5.445, 24.575], [0.924, 3.696, 22.572], [0.884, 8.948, 24.53], [1.025, 0.171, 20.474], [8.992, 2.04, 19.386], [8.573, 8.947, 24.578], [6.093, 3.448, 20.235], [6.172, 3.701, 22.565], [1.173, 7.189, 20.532], [5.807, 0.335, 20.325], [9.252, 5.452, 19.114], [7.424, 3.698, 24.151], [3.327, 8.952, 24.574], [6.131, 8.95, 24.519], [4.763, 8.951, 23.044], [2.956, 2.014, 16.254], [10.015, 8.949, 23.056], [3.326, 1.949, 24.574], [7.137, 9.315, 19.819], [3.643, 3.698, 22.757], [7.922, 6.878, 19.728], [9.288, 5.196, 17.171], [2.147, 8.912, 19.843], [3.647, 7.199, 22.765], [8.564, 1.002, 14.249], [4.763, 1.95, 23.044], [7.426, 0.197, 24.151], [0.882, 1.95, 24.532], [10.014, 1.95, 23.057], [2.176, 3.697, 24.155], [3.416, 8.814, 18.115], [6.106, 1.675, 18.526], [8.896, 7.202, 22.759], [6.126, 5.449, 24.522], [2.176, 7.198, 24.155], [6.173, 7.197, 22.563], [0.925, 7.201, 22.571], [5.513, 2.239, 15.775], [3.646, 0.201, 22.758], [2.472, 5.643, 20.52], [2.916, 8.93, 12.161], [2.181, 0.198, 24.156], [3.753, 7.219, 15.134], [6.071, 7.417, 20.421], [10.311, 1.944, 20.981], [2.152, 1.714, 20.11], [10.386, 9.534, 15.244], [0.879, 5.453, 24.523], [5.237, 5.435, 20.754], [8.569, 5.451, 24.574], [4.76, 5.448, 23.046], [3.801, 5.413, 18.953], [6.13, 1.951, 24.518], [4.761, 7.364, 18.893], [5.279, 4.186, 18.477], [8.946, 8.769, 19.291], [10.253, 8.809, 20.959], [8.899, 0.198, 22.765], [0.925, 0.198, 22.575], [6.174, 0.198, 22.565], [9.238, 9.694, 13.535], [10.01, 5.452, 23.05], [2.845, 6.645, 17.52], [7.407, 1.726, 20.58], [2.432, 3.98, 18.624], [5.514, 4.856, 14.978], [2.073, 10.435, 14.847], [9.05, 2.204, 17.398], [0.042, 7.199, 18.803], [5.06, 6.37, 13.762], [4.091, 9.912, 16.456], [4.047, 3.394, 15.038], [9.926, 0.141, 19.175], [7.346, 3.636, 16.632], [0.066, 8.116, 16.649], [8.807, 8.525, 17.357], [10.416, 3.627, 19.105], [9.081, 5.804, 12.852], [4.605, 1.176, 17.279], [0.636, 9.325, 12.887], [0.543, 1.905, 14.506], [1.144, 6.828, 12.204], [8.523, 7.876, 13.571], [0.612, 3.449, 16.672]]}, "structure_after_r2SCAN": {"cell_angstrom": [10.5, 10.5, 30.0], "elements": "O O O O Si O Si O O O O O Si O O Si Si Si O Si Si O O O Si O Si O O Si O O O Si O O O O O Si Si O O Si O O O O O Si Si O O O O O O Si Si O Si O O O Si Si O O Si O O Si O O Hf Hf O O O O O O O O O Hf Hf O Hf O Hf Hf Hf Hf O O Hf O Hf O O O O O O O O Hf Hf O Hf Hf Hf O O O Hf O O O O O O Hf O Hf O O O O O O Hf Hf O O O Hf O O O O Hf Hf O O O O Ac O O Sn O Sn O Ac Sn O O Ac Sn O O O O Ac", "tags": "1011000011011110101110010000111011011111000100010111010000001110010100101121121211222112121112222122121112122222112222212112111112122121111222121111111111111111111111", "positions_angstrom": [[4.444, 8.59, 10.04], [8.443, 6.073, 7.963], [6.506, 5.594, 12.422], [5.06, 10.564, 11.74], [9.724, 2.888, 8.445], [2.887, 0.908, 8.149], [4.263, 3.494, 7.117], [10.034, 6.24, 5.953], [0.893, 8.906, 10.265], [4.895, 3.891, 11.22], [4.219, 4.968, 6.45], [9.211, 6.381, 10.592], [3.72, 1.741, 9.27], [5.543, 6.185, 10.039], [9.308, 2.83, 12.229], [7.697, 0.242, 5.974], [3.439, 3.256, 11.678], [8.454, 5.959, 6.33], [7.093, 1.743, 11.161], [2.384, 5.813, 11.855], [6.115, 4.973, 10.943], [3.634, 6.554, 8.312], [2.22, 6.694, 6.148], [3.488, 2.744, 13.232], [1.938, 1.7, 7.063], [7.77, 4.581, 5.74], [6.352, 8.117, 6.234], [4.83, 7.526, 6.09], [7.458, 4.54, 10.099], [6.093, 0.62, 10.601], [9.157, 0.225, 11.703], [3.028, 2.708, 6.361], [8.926, 8.808, 9.087], [8.777, 5.401, 9.425], [8.655, 2.882, 7.257], [9.268, 1.931, 9.671], [5.316, 8.152, 12.566], [1.731, 9.502, 16.927], [3.093, 1.951, 10.757], [8.745, 1.677, 11.183], [7.491, 9.409, 8.617], [9.236, 10.458, 5.531], [0.541, 7.594, 8.048], [1.347, 8.534, 11.774], [6.641, 9.567, 5.502], [3.904, 3.24, 8.709], [10.012, 4.357, 9.079], [6.867, 9.84, 10.025], [6.643, 8.289, 7.817], [4.229, 7.02, 9.698], [9.444, 2.508, 13.87], [4.212, 10.906, 18.783], [7.672, 0.173, 7.608], [3.461, 5.587, 13.032], [0.144, 10.117, 7.816], [0.609, 8.67, 5.647], [5.844, 3.1, 6.946], [0.024, 8.908, 8.896], [0.727, 7.261, 6.448], [7.322, 1.73, 5.422], [2.58, 6.701, 15.764], [2.13, 4.264, 11.458], [3.022, 6.636, 10.672], [1.306, 0.767, 5.891], [0.179, 10.134, 6.185], [4.429, 9.08, 11.603], [0.671, 2.4, 7.864], [9.044, 3.949, 14.573], [3.73, 6.478, 6.714], [7.495, 7.1, 5.688], [5.189, 1.125, 9.373], [7.357, 3.101, 6.329], [0.978, 7.001, 15.53], [4.97, 9.46, 20.845], [7.451, 7.67, 23.978], [1.443, 4.027, 20.205], [10.354, 5.999, 20.726], [8.598, 2.421, 24.406], [2.638, 5.07, 15.57], [8.925, 4.172, 22.593], [7.875, 4.407, 19.226], [4.834, 2.503, 20.781], [3.348, 5.917, 24.404], [0.951, 4.168, 22.4], [0.912, 9.42, 24.359], [1.045, 0.621, 20.296], [8.998, 2.499, 19.236], [8.6, 9.419, 24.406], [6.105, 3.915, 20.102], [6.199, 4.173, 22.393], [1.174, 7.642, 20.364], [5.789, 0.796, 20.119], [9.24, 5.894, 18.94], [7.451, 4.171, 23.98], [3.354, 9.424, 24.402], [6.158, 9.422, 24.347], [4.79, 9.423, 22.873], [2.913, 2.365, 16.144], [10.042, 9.421, 22.884], [3.353, 2.421, 24.402], [7.125, 9.78, 19.631], [3.67, 4.171, 22.585], [7.948, 7.349, 19.603], [9.216, 5.636, 17.01], [2.144, 9.352, 19.68], [3.674, 7.671, 22.593], [8.496, 1.239, 14.178], [4.79, 2.423, 22.872], [7.454, 0.669, 23.979], [0.909, 2.422, 24.361], [10.042, 2.422, 22.885], [2.204, 4.169, 23.983], [3.428, 9.205, 17.943], [6.078, 2.08, 18.331], [8.923, 7.674, 22.588], [6.154, 5.922, 24.35], [2.204, 7.671, 23.984], [6.2, 7.669, 22.391], [0.953, 7.674, 22.399], [5.465, 2.565, 15.586], [3.674, 0.673, 22.586], [2.49, 6.123, 20.367], [2.87, 9.087, 12.097], [2.208, 0.67, 23.984], [3.639, 7.534, 14.874], [6.091, 7.893, 20.25], [10.324, 2.407, 20.819], [2.153, 2.167, 19.956], [10.379, 9.904, 15.185], [0.906, 5.925, 24.351], [5.248, 5.902, 20.609], [8.596, 5.923, 24.402], [4.787, 5.92, 22.875], [3.825, 5.859, 18.81], [6.158, 2.424, 24.346], [4.804, 7.8, 18.721], [5.304, 4.636, 18.342], [8.933, 9.239, 19.125], [10.253, 9.257, 20.79], [8.926, 0.671, 22.593], [0.952, 0.67, 22.404], [6.201, 0.67, 22.393], [9.17, 9.893, 13.549], [10.038, 5.924, 22.878], [2.912, 7.048, 17.34], [7.392, 2.173, 20.398], [2.463, 4.425, 18.5], [5.434, 5.181, 14.98], [2.087, 10.756, 14.651], [9.018, 2.6, 17.275], [0.06, 7.626, 18.619], [5.034, 6.595, 13.662], [4.14, 10.249, 16.307], [3.973, 3.71, 14.9], [9.944, 0.587, 19.018], [7.248, 4.024, 16.524], [0.062, 8.468, 16.547], [8.787, 8.914, 17.22], [10.418, 4.089, 18.925], [9.01, 6.04, 12.866], [4.584, 1.538, 17.093], [0.549, 9.332, 12.885], [0.478, 2.214, 14.385], [1.168, 6.884, 12.211], [8.374, 8.127, 13.669], [0.538, 3.834, 16.467]]}, "run_times": ["melt and quench of 2 cells with the learned potential PET-MAD, 64 runs (166 atoms): 2,729 to 7,114 s each on 4 vCPUs (AMD EPYC, Intel Xeon).", "r²SCAN relaxation, 127 runs (166 atoms): 375 to 3,554 s each on 16 vCPUs (AMD EPYC, Intel Xeon).", "HSE06 single point, 3 runs (166 atoms): 745 to 1,917 s each on 16 vCPUs (AMD EPYC, Intel Xeon)."]}